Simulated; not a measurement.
{"formula": "NaHgMnCl6", "space_group": "C2/c", "property": "magnetic ordering temperature, exchange couplings and magnons", "method": {"name": "r²SCAN+U+rVV10 (U = 1.7 eV on Mn) fit to collinear orders' energies, with a classical Monte Carlo", "program": "The DFT code and UppASD 6.0.2", "known_error": "On oxides and fluorides with a U it was mostly too low, and came within a quarter of the measured ordering temperature for 7 of 9 in our first test but only 1 of 11 in a second, where it gave 0.1 to 2 times the measured one, and it was far too high for a ferromagnetic iodide."}, "notes": ["These values belong to the calculated collinear order, which may well not be the real one, and another order would have others.", "The couplings are from the energies of collinear orders, with the relaxed crystal held. 19 runs were made, in cells of up to 72 atoms. The k-meshes have 8 to 16 points.", "The model leaves out anisotropy, which can hold a collinear order against a small gain.", "The Curie–Weiss temperature is much rougher than an ordering temperature, and can have the wrong sign where couplings compete.", "A coupling's neighbours are the number of such pairs that an atom of its first site has, on average.", "With the same couplings, quantum spins S would have mean-field and Curie–Weiss temperatures (S + 1)/S times as large as these classical ones.", "With a U the couplings and magnons may still be too strong. Classical spins order too low, which can hide that in the temperature.", "The values leave out spin–orbit coupling.", "The remaining notes are on the crystal's structure and ground state.", "In our tests on five chlorides and bromides, the gap in r²SCAN with a U was up to 1.5 eV too narrow.", "r²SCAN+U+rVV10 can choose the wrong magnetic order, or give one to a crystal that really has none."], "caution": "Some of these results are doubtful; see the notes after them.", "values": {"neel_temperature_K": null, "mean_field_temperature_K": null, "curie_weiss_temperature_K": -1.3, "model_keeps_the_order": false, "magnon_bandwidth_meV": null, "mean_spins_with_what_they_induce_μB": {"Mn": 4.0}, "chief_couplings": [{"pair": "Mn–Mn", "distance_Å": 6.4, "neighbours": 2, "spins": "parallel", "J_meV": -0.21}, {"pair": "Mn–Mn", "distance_Å": 6.4, "neighbours": 2, "spins": "opposed", "J_meV": -0.2}, {"pair": "Mn–Mn", "distance_Å": 6.89, "neighbours": 1, "spins": "parallel", "J_meV": 0.48}, {"pair": "Mn–Mn", "distance_Å": 6.89, "neighbours": 1, "spins": "parallel", "J_meV": 0.47}, {"pair": "Mn–Mn", "distance_Å": 6.89, "neighbours": 2, "spins": "opposed", "J_meV": -0.18}, {"pair": "Mn–Mn", "distance_Å": 6.89, "neighbours": 1, "spins": "parallel", "J_meV": 0.13}, {"pair": "Mn–Mn", "distance_Å": 6.89, "neighbours": 1, "spins": "opposed", "J_meV": 0.12}, {"pair": "Mn–Mn", "distance_Å": 7.28, "neighbours": 1, "spins": "opposed", "J_meV": -0.21}, {"pair": "Mn–Mn", "distance_Å": 7.28, "neighbours": 1, "spins": "opposed", "J_meV": -0.2}, {"pair": "Mn–Mn", "distance_Å": 9.36, "neighbours": 1, "spins": "opposed", "J_meV": 0.03}, {"pair": "Mn–Mn", "distance_Å": 9.36, "neighbours": 1, "spins": "parallel", "J_meV": 0.02}]}, "structure": {"cell": {"a": 6.882, "b": 10.79, "c": 11.821, "beta": 93.94}, "sites": [["Na", "4a", 0, 0, 0], ["Hg", "4e", 0, 0.311, 0.25], ["Mn", "4e", 0, 0.6636, 0.25], ["Cl", "8f", 0.1365, 0.4907, 0.8685], ["Cl", "8f", 0.1521, 0.1889, 0.8657], ["Cl", "8f", 0.2004, 0.1615, 0.3742]], "relaxed_in": "r²SCAN+U+rVV10 (U = 1.7 eV on Mn)", "starting_structure": "a calculated one from the Alexandria database"}, "ground_state": {"method": "r²SCAN+U+rVV10", "program": "dft", "energy_above_hull_meV_per_atom": 25, "magnetic_order": "antiferromagnetic"}, "notes_on_the_results": {"notes": ["They are fitted to E = −Σ J e·e over pairs of unit vectors, so a positive J favours parallel spins. There are 11 couplings, out to 9.4 Å, which take in those of longer bonds. The fit misses the energies by 0.01 meV per spin, where those energies span 1.9 meV per spin.", "All of one atom's couplings add up to: Mn +1.71 meV. In such a sum each counts as positive where it favours this order. In the model, parallel spins lie 1.0 meV per spin above this order, with the structure held.", "Cooled in UppASD, the model ends in a spiral or canted state, 0.07 meV per spin below this order. That gain is 7.5% of the cooled state's energy. In that state the Mn–Mn pairs at 6.40 Å that are parallel in this order have a mean cosine of −0.35, and the Mn–Mn pairs at 6.89 Å that are parallel in this order have a mean cosine of +0.62.", "In a classical Monte Carlo (UppASD) the cooled state orders at 4.1 K, against 7.1 K in mean field. Since that state isn't the collinear order that was calculated, neither of its temperatures is given as a value.", "The remaining notes are on the crystal's structure and ground state.", "The crystal's relaxation began in space group P-31c with 18 atoms in the primitive cell, and didn't keep that symmetry."]}, "run_times": {"this_property": ["r²SCAN+U+rVV10 single point, 19 runs (spin-polarised): from 19 s to 4.1 min (both of those: 72 atoms, 8 k-points) on 16 vCPUs, summing to 18 min.", "UppASD, classical Heisenberg Monte Carlo temperature scan with the model's ground state (4 spins and 28 couplings per cell, supercells of some thousands of spins): 45 s on 16 vCPUs (AMD EPYC).", "Together these used 5.0 vCPU-hours."]}}